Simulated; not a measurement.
{"formula": "Ca2Ni4GeSb3", "space_group": "P-4m2", "property": "relaxed structure and formation energy", "method": {"name": "r²SCAN", "program": "dft", "known_error": "On compounds other than oxides and halides in our tests, it missed measured formation enthalpies by 0.06 eV per atom and volumes by 1.6% on average. Its competing phases and elements may have used any of our builds. Put on one zero, their energies agreed within 0.13 meV per atom in nine of ten, but about one magnetic run in fifty ended in another state."}, "notes": ["A learned potential took the relaxation's first steps, and DFT finished it. No distortion of lower symmetry was looked for, except any that an order of spins or orbitals brings, so the crystal may be unstable against one.", "The values with spin–orbit coupling rest on a further run, with no atom moved. All the others leave it out.", "The hull is built from a list of measured and predicted phases of these elements, in the same method. Most of those were relaxed by a learned potential and then loosely by DFT, which in a few left the potential's cell as it was.", "In our tests the cohesive energies of 22 transition metals missed by 0.4 eV per atom on average, and a compound carries its elements' errors in proportion.", "The states at the Fermi level are averaged over about 0.1 eV.", "A label such as Ni1 counts that element's sites, in the structure's order.", "Our list of phases has no other structure of this formula, so none was compared."], "values": {"formation_energy_eV_per_atom": -0.546, "energy_above_hull_meV_per_atom": 43, "cohesive_energy_eV_per_atom": 3.98, "band_gap_eV": 0.0, "states_at_fermi_level_per_eV_per_atom": 0.52, "unenhanced_sommerfeld_coefficient_mJ_per_K2_per_mol_of_atoms": 1.22, "density_g_per_cm3": 6.68, "volume_Å3_per_atom": 18.71, "magnetic_order": "none", "formation_energy_with_spin_orbit_eV_per_atom": -0.544, "band_gap_with_spin_orbit_eV": 0.0, "states_at_fermi_level_with_spin_orbit_per_eV_per_atom": 0.52, "dimensions_of_bonding": 3, "is_polar": false, "nearest_neighbours_Å": {"Ni–Ge": 2.47, "Ni–Sb": 2.47, "Ca–Sb": 3.26}, "neighbours": {"Ca": "6 Sb (4 at 3.26 and 2 at 3.33 Å), 8 Ni (4 at 3.31 and 4 at 3.32 Å) and 2 Ge at 3.33 Å [1 more Sb at 3.87 Å]", "Ni1 and Ni2": "4 Sb at 2.53 Å, 4 Ni at 3.04 Å and 4 Ca at 3.32 Å", "Ni3": "2 Ge at 2.47 Å, 3 Sb (2 at 2.47 and 1 at 2.50 Å) and 4 Ca at 3.31 Å", "Ge": "4 Ni at 2.47 Å, 4 Sb at 3.04 Å and 4 Ca at 3.33 Å [distorted cuboctahedron]", "Sb1": "4 Ni at 2.47 Å, 4 Ge at 3.04 Å and 4 Ca at 3.33 Å", "Sb2": "5 Ni (1 at 2.50 and 4 at 2.53 Å) and 4 Ca at 3.26 Å [1 more Ca at 3.87 Å]"}, "lowest_mixture_of_other_formulas": [{"formula": "Ca5Sb4", "space_group": "Cmce", "share_of_atoms": 0.36, "formation_energy_eV_per_atom": -1.189, "structure_is_by_analogy": true}, {"formula": "Ni3Ge", "space_group": "Pm-3m", "share_of_atoms": 0.28, "formation_energy_eV_per_atom": -0.244, "structure_is_from": "the Materials Project"}, {"formula": "NiSb", "space_group": "P6_3/mmc", "share_of_atoms": 0.28, "formation_energy_eV_per_atom": -0.255, "structure_is_from": "the Materials Project"}, {"formula": "Ni5Ge3", "space_group": "C2/c", "share_of_atoms": 0.08, "formation_energy_eV_per_atom": -0.27, "structure_is_from": "the Materials Project"}], "energy_above_that_mixture_meV_per_atom": 43}, "structure": {"cell": {"a": 4.296, "c": 10.141}, "sites": [["Ca", "2g", 0, 0.5, 0.2496], ["Ni", "1a", 0, 0, 0], ["Ni", "1b", 0.5, 0.5, 0], ["Ni", "2g", 0, 0.5, 0.621], ["Ge", "1c", 0.5, 0.5, 0.5], ["Sb", "1d", 0, 0, 0.5], ["Sb", "2g", 0, 0.5, 0.8677]], "relaxed_in": "r²SCAN", "before_relaxation": {"source": "a calculated one from the Alexandria database", "space_group": "P-4m2", "cell": {"a": 4.337, "c": 10.208}, "sites": [["Ca", "2g", 0, 0.5, 0.2477], ["Ni", "1a", 0, 0, 0], ["Ni", "1b", 0.5, 0.5, 0], ["Ni", "2g", 0, 0.5, 0.6225], ["Ge", "1c", 0.5, 0.5, 0.5], ["Sb", "1d", 0, 0, 0.5], ["Sb", "2g", 0, 0.5, 0.868]]}}, "notes_on_the_results": {"notes": ["The formation energy is relative to fcc Ca, ferromagnetic fcc Ni, diamond Ge and rhombohedral Sb.", "No lower state came from starting with parallel or opposed spins. The first, coarse run had moments, which died in the relaxation."]}, "run_times": {"relaxation_and_ground_state": ["The learned potential PET-OMat, first guess at the structure, which DFT may not use (10 atoms): 9 s on 4 vCPUs (AMD EPYC).", "r²SCAN single point, 9 runs (10 atoms): from 12 s (192 k-points, light settings) to 28 s (192 k-points, spin-polarised, light settings) on 4 vCPUs (AMD EPYC), summing to 3.1 min.", "r²SCAN single point, 3 runs (20 atoms, spin-polarised, light settings): from 24 s (98 k-points) to 40 s (128 k-points) on 16 vCPUs (AMD EPYC), summing to 90 s.", "r²SCAN relaxation, 2 runs (10 atoms, 196 k-points, spin-polarised, 4 steps): 14 to 16 s each on 16 vCPUs (AMD EPYC).", "r²SCAN single point with band energies (10 atoms, 256 k-points, bands at 126 k-points): 17 s on 16 vCPUs (AMD EPYC).", "r²SCAN single point with density of states (10 atoms, 147 k-points, 1,176-point k-mesh for the density of states): 37 s on 4 vCPUs (AMD EPYC).", "r²SCAN+SOC single point with density of states (10 atoms, 147 k-points, 1,176-point k-mesh for the density of states): 43 s on 16 vCPUs (AMD EPYC).", "Together these used 64 vCPU-minutes."]}}